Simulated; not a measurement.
{"step": "SiI2OCH(CH2N(CH3)2)(CH3)* → dmap* + SiI2*", "abbreviations": {"dmap": "1-dimethylamino-2-propoxide, C5H12NO"}, "face": "NiSi₂(111)", "about": "Part of a network of reactions for the thermal atomic layer deposition of NiSi2 on itself. The slab was cut from the crystal at rev-vdW-DF2's lattice (a = 5.437 Å), and is 10.9 Å thick, with its lowest 50% of atoms held and Si outermost. In rev-vdW-DF2 it had the lowest surface energy of 18 endings of 9 low-index faces that aren't polar, each in its smallest cell, at chemical potentials midway between those of the film's equilibria with its two neighbouring solids. In rev-vdW-DF2's tests of this slab with Cl, CO and an adatom, a finer k-mesh than the energies' moved an energy of adsorption by up to 0.02 eV (2.5%), a wider cell (where the site was the same) by 0.009 eV (1.1%), and more held layers by 0.01 eV (1.2%), where the percentages are of those energies' mean size.", "method": "Plane-wave PAW DFT in our DFT code. rev-vdW-DF2 made the structures and vibrations, from starts that learned potentials proposed, and r²SCAN+rVV10, optB88-vdW and RPBE are single points on those structures. optB88-vdW is close kin to rev-vdW-DF2, so their agreement shows little, and RPBE has no dispersion, so it binds large fragments too weakly. A star marks what is adsorbed. Each fragment is alone in its cell on a clean face, where a film that grows is crowded and rough. Energies are electronic, with no zero-point energy unless they say so. The slab is Ni48Si96, with its lowest 72 atoms held, in a cell of 1.54 nm² by 30 Å, with a dipole correction. Its k-mesh is 2×2 shifted for structures and 2×2 shifted for energies, which are extrapolated from a Gaussian smearing of 0.2 eV. Each energy had a search for lower electronic states. rev-vdW-DF2's also tested for a magnet, and the other methods have spin only where it found one. Wavenumbers are with the slab held still, so by the reduced mass the stretch of a bond to one of its atoms is too low, by up to about half where that atom is much the lighter. Reactants and products are each at their lowest found, and apart, from runs that aren't among those timed here. Atoms count as bonded within 1.22 times the sum of their covalent radii plus 0.1 Å, and hollows of different stacking aren't told apart.", "search": "The learned potential PET-MAD began 18 scans and 40 guesses with the bonds half made, and refined the lowest, which it also tried at 24 other places. Another learned potential climbed from 32 copies of the lowest tops. DFT tried 2 of the lowest paths, and a lower one may exist. Moves between sites and conformers are taken to be faster than the step. One calculator jumped between all these structures, which is the likely cause of any warning on its trajectory's energy.", "known_errors": ["Against 15 barriers of small molecules on Ru, Rh, Ir and NiAl, derived from measurements (three are those of functionals that match molecular beams, one of them RPBE), the mean absolute error was 0.41 eV (46% of the mean size) in rev-vdW-DF2, 0.50 (55%) in r²SCAN+rVV10, 0.35 (39%) in optB88-vdW and 0.16 (18%) in RPBE. On average rev-vdW-DF2 put the 7 from the gas 0.56 eV (77%) too low, the 5 splittings on the surface 0.29 eV (31%) too low and the 3 recombinations 0.28 eV (22%) too high. In rev-vdW-DF2, 29 differences between them of over 0.2 eV (0.87 on average) were 58% off, and 86% had the right sign. So rev-vdW-DF2 missed our pass mark (0.2 eV and 25%, with differences under 50% off and 85% right in sign). RPBE met it. Trends between faces are barely tested. No measured case had a halogen, a precursor or a large ligand, or was on Mo or a silicide.", "A random 162 steps were searched again on PET-MAD alone, about three times as hard and from another seed. In rev-vdW-DF2 its top was over 0.1 eV lower (about 14% of a typical barrier) in 24, and that much higher in 11. Only 10 of the lower ones were converged saddles that lead to the products, and those were at most 0.5 eV lower.", "As a test of the program alone, VASP made r²SCAN+rVV10 single points on the same structures for 1099 steps of smaller fragments without spin. Its barriers differed from our DFT code's by a mean 0.004 eV (0.6% of their mean size), and by at most 0.03."], "outcome": "The top is a saddle that was converged on DFT's forces, with a negative curvature along its mode. DFT relaxations from its two sides gave the structures before and after it. Those could stop at 0.05 eV/Å, so either may be a shelf and no true minimum.", "top_above_the_reactants_eV": {"rev-vdW-DF2": 0.68, "r²SCAN+rVV10": 0.74, "optB88-vdW": 0.74, "RPBE": 0.7, "range": "0.06 eV, 8% of their mean size (0.06 eV without RPBE)"}, "rates": {"about": "By transition-state theory, at kT/h over the highest in free energy of the top and the two sides, with no tunnelling, diffusion or count of equivalent paths. Where two fragments meet, a constant is per site, and is to be multiplied by both coverages. The adsorbate's atoms vibrate harmonically on a rigid slab, with imaginary modes and those under 50 cm⁻¹ raised to that, which understates the entropy of what is loosely bound.", "°C": [200, 300, 400], "forward": {"rev-vdW-DF2_zero_point_change_to_the_top_eV": -0.04, "rev-vdW-DF2_prefactor_over_the_top_at_300_°C_per_s": "2.4e+12", "log10_rate_constant_per_s": {"rev-vdW-DF2": [5.5, 6.7, 7.6], "r²SCAN+rVV10": [4.9, 6.2, 7.2], "optB88-vdW": [4.9, 6.2, 7.2], "RPBE": [5.3, 6.6, 7.5], "range": [0.6, 0.5, 0.4], "range_without_RPBE": [0.6, 0.5, 0.4]}}}, "in_rev-vdW-DF2": {"apart": {"SiI2OCH(CH2N(CH3)2)(CH3)*": "N to 1 Si; Si to 1 Si", "dmap*": "O to 1 Si; N to 1 Si"}, "along_the_path": {"before": {"eV_against_the_top_on_the_structures_mesh": -0.05, "parting_O19–Si20_Å": 1.82, "bonded": "N to 1 Si; O to 1 Si; Si to 1 Si"}, "top": {"eV_against_the_top_on_the_structures_mesh": 0.0, "parting_O19–Si20_Å": 1.92, "bonded": "N to 1 Si; O to 1 Si; Si to 1 Ni and 2 Si"}, "after": {"eV_against_the_top_on_the_structures_mesh": -0.43, "parting_O19–Si20_Å": 3.13, "bonded": "N to 1 Si; O to 1 Si; Si to 1 Ni and 1 Si"}}, "at_the_top": {"bonds_to_the_slab_Å": {"N10–Si(s)": [2.23], "O19–Si(s)": [1.8], "Si20–Si(s)": [2.41, 2.89], "Si20–Ni(s)": [2.61]}, "own_bonds_Å": {"C1–C5": 1.51, "C5–C7": 1.54, "C7–N10": 1.5, "N10–C11": 1.48, "N10–C15": 1.49, "C5–O19": 1.5, "O19–Si20": 1.92, "Si20–I21": 2.6, "Si20–I22": 2.53}, "bader_charge_e": -0.57, "bader_charges_e": {"C1": 0.03, "C5": 0.36, "C7": 0.27, "N10": -1.03, "C11": 0.28, "C15": 0.28, "O19": -1.39, "Si20": 1.1, "I21": -0.44, "I22": -0.4}, "work_function_eV": {"clean": 4.74, "with_it": 4.04}, "d_band_centre_of_the_bonded_atoms_when_clean_eV": -2.66, "largest_move_of_a_slab_atom_Å": 0.12, "wavenumbers_cm-1": "21 31 42 43 63 71 87 95 101 130 153 164 209 229 240 250 261 278 304 317 332 356 408 415 459 480 594 721 803 882 893 967 1003 1016 1074 1085 1120 1143 1165 1215 1274 1302 1337 1362 1368 1391 1401 1419 1423 1427 1431 1442 1445 1448 2883 2920 2924 2930 2952 2992 3005 3008 3018 3034 3035 3039", "structure_Å": "C1 0.00 0.00 3.81; H2 -0.67 -0.84 3.59; H3 0.84 -0.36 4.42; H4 -0.56 0.75 4.39; C5 0.49 0.64 2.53; H6 -0.37 0.92 1.90; C7 1.43 1.84 2.73; H8 1.70 1.93 3.80; H9 2.36 1.68 2.17; N10 0.90 3.18 2.30; C11 -0.42 3.49 2.89; H12 -0.35 3.45 4.00; H13 -0.73 4.49 2.58; H14 -1.18 2.78 2.54; C15 1.88 4.19 2.76; H16 1.95 4.17 3.86; H17 2.87 3.97 2.33; H18 1.57 5.19 2.42; O19 1.15 -0.42 1.69; Si20 2.54 -1.74 1.76; I21 3.98 -0.49 3.52; I22 1.64 -3.61 3.20; Si(s) 0.83 3.43 0.09; Si(s) 0.83 -0.32 -0.09; Ni(s) 1.89 -2.24 -0.72; Si(s) 4.19 -2.24 0.07"}}, "notes": ["SiI2* has no energy, as it relaxed to SiI* + I*.", "Whatever has over nine atoms other than H is in a wider cell than the rest. Each energy is taken against its own cell's clean slab."], "doubts": ["Some of these results are doubtful; see the notes after them."], "notes_on_the_results": {"doubts": ["On a rigid slab the saddle has no imaginary mode, so its lowest one is left out of the rates."]}, "run_times": ["a search for a fragment's poses with the learned potential PET-MAD (166 atoms): 1,281 s on 16 vCPUs (AMD EPYC).", "a search for a step's saddles with the learned potential PET-MAD (166 atoms): 2,739 s on 16 vCPUs (Intel Xeon).", "rev-vdW-DF2 search for a saddle and its ends in our DFT code, with the learned potential PET-MAD choosing the steps, 2 runs (166 atoms): 379 to 1,599 s each on 16 vCPUs (AMD EPYC).", "rev-vdW-DF2 relaxation of a slab in our DFT code (144 atoms): 56 s on 16 vCPUs (AMD EPYC).", "rev-vdW-DF2 single point on a slab in our DFT code, with a search for lower electronic states, 3 runs (144 to 166 atoms): 43 to 652 s each on 16 vCPUs (AMD EPYC).", "r²SCAN+rVV10 single point on a slab in our DFT code, with a search for lower electronic states, 2 runs (144 to 166 atoms): 229 to 390 s each on 16 vCPUs (AMD EPYC, Intel Xeon).", "optB88-vdW single point on a slab in our DFT code, with a search for lower electronic states, 2 runs (144 to 166 atoms): 49 to 216 s each on 16 vCPUs (AMD EPYC, Intel Xeon).", "RPBE single point on a slab in our DFT code, with a search for lower electronic states, 2 runs (144 to 166 atoms): 35 to 83 s each on 16 vCPUs (AMD EPYC, Intel Xeon).", "searches for saddles and their ends with a learned potential, and not DFT (166 atoms): 24 s on one shared H100.", "rev-vdW-DF2 force constants of an adsorbate by finite differences in our DFT code, 4 runs (166 atoms): 904 to 3,867 s each on 16 vCPUs (AMD EPYC, Intel Xeon)."]}